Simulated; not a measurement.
{"formula": "BaCuCmS3", "space_group": "Cmcm", "property": "band gap", "method": {"name": "HSE06, without phonons or spin–orbit coupling, but for the values that name the coupling", "program": "dft", "known_error": "We have no test on such magnets, and in our tests on four magnetic dioxides of actinides HSE06 missed the measured gap by 0.3 eV on average."}, "notes": ["Whether the gap is direct is judged in the zone of the magnetic cell, which is twice as large as the crystal's primitive cell and folds its bands.", "That is with the moments along c, and is only an estimate, since a magnet's band edges may be other states in the two methods.", "The remaining notes are on the crystal's structure and ground state.", "Nearly all the compounds of Cm from which the hull is built are copies of like elements' compounds, so a missing competing phase is likelier than usual.", "r²SCAN can choose the wrong magnetic order, or give one to a crystal that really has none."], "values": {"band_gap_eV": 2.15, "gap_type": "indirect", "least_direct_gap_eV": 2.35, "band_gap_with_spin_orbit_eV": 2.09}, "structure": {"cell": {"a": 4.06, "b": 13.537, "c": 10.434}, "sites": [["Ba", "4c", 0, 0.2559, 0.25], ["Cu", "4c", 0, 0.532, 0.25], ["Cm", "4a", 0, 0, 0], ["S", "4c", 0, 0.9338, 0.25], ["S", "8f", 0, 0.3671, 0.5689]], "relaxed_in": "r²SCAN", "starting_structure": "a guess, made by putting other elements into another crystal's structure, with its cell estimated from like compounds, by learned potentials and a fit to DFT's volumes"}, "ground_state": {"method": "r²SCAN", "program": "dft", "energy_above_hull_meV_per_atom": 0, "band_gap_eV": 1.5, "band_gap_with_spin_orbit_eV": 1.44, "magnetic_order": "antiferromagnetic"}, "notes_on_the_results": {"notes": ["The gap with spin–orbit coupling is HSE06's, less the 0.06 eV that the coupling takes from the gap in r²SCAN on this structure."]}, "run_times": {"this_property": ["HSE06 single point with band energies (24 atoms, 12 k-points, bands at 6 k-points, spin-polarised): 13 min on 16 vCPUs (Intel Xeon)."]}}